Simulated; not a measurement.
{"formula": "KCu2MnCl6", "space_group": "C2/c", "property": "electric field gradients and quadrupole couplings", "method": {"name": "r²SCAN+U+rVV10 (U = 1.7 eV on Mn)", "program": "dft", "known_error": "In our tests on 74 crystals, none a known magnet or with a U, 83 quadrupole couplings lay typically 10% from the measured ones, but small ones can be far off, and in four salts with nearly degenerate d orbitals Fe's Mössbauer splittings were mostly 1.6 to 3 times too large."}, "notes": ["The gradients are for atoms at rest. Vzz is the tensor's principal value of largest size. A coupling is the size of eQVzz/h, for the isotope's tabulated quadrupole moment Q (Stone, IAEA, INDC(NDS)-0833, 2021). A site's number counts its element's sites in the structure's order.", "The gradients are those of the magnetic state, whose order, uneven filling of the orbitals or slight distortion can give a site a gradient or an asymmetry that the structure's symmetry forbids. Where it makes a site's atoms differ, the largest is given. An NQR line leaves out the hyperfine field of that order, which would split it.", "The remaining notes are on the crystal's structure and ground state.", "r²SCAN binds monovalent Cu in halides too weakly against divalent Cu and the metal, by 0.3 to 0.5 eV for each Cu atom in our tests against measurement. So it makes the real CuCl, CuBr and CuI unstable, and halides with less Cu too stable.", "r²SCAN+U+rVV10 can choose the wrong magnetic order, or give one to a crystal that really has none."], "caution": "Some of these results are doubtful; see the notes after them.", "values": {"sites": {"K": {"Vzz_1e21_V_per_m2": -1.21, "asymmetry": 0.98, "isotope": "39K", "quadrupole_coupling_size_MHz": 1.77, "highest_NQR_line_MHz": 1.01}, "Cu": {"Vzz_1e21_V_per_m2": -5.86, "asymmetry": 0.76, "Vzz_axis": "at 63° to its shortest bond (to Cl)", "isotope": "63Cu", "quadrupole_coupling_size_MHz": 31.2, "highest_NQR_line_MHz": 17.0}, "Mn": {"Vzz_1e21_V_per_m2": -2.87, "asymmetry": 0.19, "isotope": "55Mn", "quadrupole_coupling_size_MHz": 22.9, "highest_NQR_line_MHz": 6.82}, "Cl1": {"Vzz_1e21_V_per_m2": 11.0, "asymmetry": 0.22, "isotope": "35Cl", "quadrupole_coupling_size_MHz": 21.7, "highest_NQR_line_MHz": 10.9}, "Cl2": {"Vzz_1e21_V_per_m2": 11.7, "asymmetry": 0.12, "isotope": "35Cl", "quadrupole_coupling_size_MHz": 23.1, "highest_NQR_line_MHz": 11.6}, "Cl3": {"Vzz_1e21_V_per_m2": -11.0, "asymmetry": 0.92, "isotope": "35Cl", "quadrupole_coupling_size_MHz": 21.8, "highest_NQR_line_MHz": 12.3}}}, "structure": {"cell": {"a": 12.923, "b": 11.226, "c": 7.416, "beta": 112.41}, "sites": [["K", "4e", 0, 0.1739, 0.25], ["Cu", "8f", 0.1821, 0.457, 0.2059], ["Mn", "4e", 0, 0.8212, 0.25], ["Cl", "8f", 0.1223, 0.0525, 0.6599], ["Cl", "8f", 0.1242, 0.2799, 0.0195], ["Cl", "8f", 0.1425, 0.4074, 0.4668]], "relaxed_in": "r²SCAN+U+rVV10 (U = 1.7 eV on Mn)", "starting_structure": "a calculated one from the Alexandria database"}, "ground_state": {"method": "r²SCAN+U+rVV10", "program": "dft", "energy_above_hull_meV_per_atom": 95, "magnetic_order": "ferrimagnetic"}, "notes_on_the_results": {"notes": ["By Löwdin's projections, Cu's d orbitals hold 9.61 electrons, and dxy + dx²−y² − (dxz + dyz)/2 − dz² is −0.24, with z along the axis of Vzz. These counts move charge from anions to cations, so they compare only between sites with like neighbours, and to about 0.03 electron. A positive imbalance makes Vzz more positive, but uneven p orbitals, which aren't counted, often outweigh it.", "At K, Mn, Cl1, Cl2 and Cl3, a coarser mesh of k-points may change the gradient by up to a quarter, or by 0.04 × 10²¹ V/m² where it is small.", "Where the asymmetry is near 1, Vzz's sign and axis say little.", "The remaining notes are on the crystal's structure and ground state.", "The electrons with a U may settle in several states, and this is the lowest that a search found in this cell.", "The crystal comes out as a metal with its U, which suits insulators: a U favours moments, and an order of charges or orbitals that would open a gap can be missed."]}, "run_times": {"this_property": ["r²SCAN+U+rVV10 single point with electric field gradients, 2 runs (20 atoms, spin-polarised): 2.4 min (196 k-points) and 7.1 min (384 k-points) on 16 vCPUs (Intel Xeon).", "r²SCAN+U+rVV10 single point (20 atoms, 224 k-points, spin-polarised): 3.5 min on 16 vCPUs (Intel Xeon).", "Together these used 3.5 vCPU-hours."]}}